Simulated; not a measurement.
{"formula": "ZnMoN2", "space_group": "P6_3/mmc", "property": "band gap", "method": {"name": "HSE06, without phonons or spin–orbit coupling, but for the values that name the coupling", "program": "dft"}, "notes": ["HSE06's band edges were sought on its k-mesh, at points where the ground state's bands lie at or near their edges, and where its own levels pointed to a narrower gap. So a place that symmetry doesn't fix is usually taken from those bands, and is only rough.", "Coordinates of k are in the reciprocal axes of the conventional cell."], "values": {"band_gap_eV": 0.98, "gap_type": "indirect", "valence_top_at": "Γ", "conduction_bottom_at": "near k = (0.15, 0.15, 0)", "least_direct_gap_eV": 2.37, "least_direct_gap_at": "near k = (0.09, 0.08, 0)", "band_gap_with_spin_orbit_eV": 0.98}, "structure": {"cell": {"a": 2.905, "c": 10.694}, "sites": [["Zn", "2a", 0, 0, 0], ["Mo", "2c", "1/3", "2/3", 0.25], ["N", "4f", "1/3", "2/3", 0.6294]], "relaxed_in": "r²SCAN", "starting_structure": "a calculated one from the Open Quantum Materials Database"}, "ground_state": {"method": "r²SCAN", "program": "dft", "energy_above_hull_meV_per_atom": 22, "band_gap_eV": 0.48, "magnetic_order": "none"}, "notes_on_the_results": {"notes": ["Spin–orbit coupling doesn't change the gap in r²SCAN on this structure, and so is taken not to change HSE06's.", "The remaining notes are on the crystal's structure and ground state.", "Another structure of this formula, one from the Materials Project in space group P6_3mc, lies 15 meV per atom below the crystal."], "on_the_method": {"known_error": "In our tests on 27 semiconductors to which it gave under 1 eV, HSE06 missed the measured gap by 0.2 eV on average."}}, "run_times": {"this_property": ["HSE06 single point with band energies (8 atoms, 243 k-points, bands at 2 k-points): 11 s on 16 vCPUs (AMD EPYC).", "HSE06 single point (8 atoms, 243 k-points): 11 s on 16 vCPUs (AMD EPYC).", "r²SCAN+SOC single point with band energies (8 atoms, 243 k-points, with a search for the band edges over many further k-points): 6 s on 16 vCPUs (AMD EPYC).", "Together these used 7.5 vCPU-minutes.", "Of these, the runs added for a study of the band edges with spin–orbit coupling (methods run: r²SCAN+SOC) used 96 vCPU-seconds.", "A calculation may also rest on runs that weren't added for it."]}}